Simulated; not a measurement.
{"step": "N2H4* → 2 NH2*", "covered_by": "I*, 7 in the cell, or 6.2 a nm²", "face": "Mo(110)", "about": "Part of a network of reactions for the thermal atomic layer deposition of Mo on itself. The slab was cut from the crystal at rev-vdW-DF2's lattice (a = 3.149 Å), and is 6.7 Å thick, with its lowest 50% of atoms held. In rev-vdW-DF2's tests of this slab with Cl, CO and an adatom, a finer k-mesh than the energies' moved an energy of adsorption by up to 0.03 eV (1.5%), a wider cell (where the site was the same) by 0.02 eV (0.8%), and more held layers by 0.02 eV (0.9%), where the percentages are of those energies' mean size. ", "method": "Plane-wave PAW DFT in our DFT code. rev-vdW-DF2 made the structures and vibrations, from starts that learned potentials proposed, and r²SCAN+rVV10, optB88-vdW and RPBE are single points on those structures. optB88-vdW is close kin to rev-vdW-DF2, so their agreement shows little. RPBE has no dispersion, so it binds large fragments too weakly, to the slab and to each other. A star marks what is adsorbed. Energies are electronic, with no zero-point energy unless they say so. PET-MAD ran with D3 dispersion. The slab is Mo64, with its lowest 32 atoms held, in a cell of 1.12 nm² by 22.5 Å, with a dipole correction. Its k-mesh is 2×2 shifted for structures and 3×3 for energies, which are extrapolated from a Gaussian smearing of 0.2 eV. Each energy had a search for lower electronic states. rev-vdW-DF2's also tested for a magnet, and the other methods have spin only where it found one. In a bond or a structure the slab's atoms are marked (s) and the layer's (l), and z is from the slab's highest atom under the layer alone. Atoms count as bonded within 1.22 times the sum of their covalent radii plus 0.1 Å, and hollows of different stacking aren't told apart. Wavenumbers are with the slab held still, so by the reduced mass the stretch of a bond to one of its atoms is too low, by up to about half where that atom is much the lighter. The layer is held still too, so the stretch of a heavy atom's bond to one of its light atoms can be several times too low. The layer's copies are spectators, and whatever the equation names is added to them. Every structure has that same count, which stay whole on the slab but are arranged anew, and its energy is taken against the layer alone, as its own search arranged it, which needn't be the lowest way. What is added can squeeze the spectators into the rest of a small cell, which can cost more than on a wide face at this coverage. Only a metal atom that is added, bare or in a complex, may bond to spectators, and not if one of its ligands is their like. Any other bond to one counts as another species, and so as another step. Whether such a layer would form, or last at a process's temperature, isn't tested here. Each reactant and product is at its lowest found, in a cell of its own with the whole layer.", "the_layer_alone_in_rev-vdW-DF2": {"copies_by_their_bonds": {"I to 3 Mo": 6, "I to 4 Mo": 1}}, "search": "The learned potential PET-MAD began 18 scans and 40 guesses with the bonds half made, tried tops in 112 further arrangements of the spectators, and refined the lowest. DFT tried 1 of its lowest paths, and a lower one may exist. Moves between sites, of the spectators too, are taken to be faster than the step.", "known_errors": ["Against 15 barriers of small molecules on Ru, Rh, Ir and NiAl, derived from measurements (three are those of functionals that match molecular beams, one of them RPBE), the mean absolute error was 0.41 eV (46% of the mean size) in rev-vdW-DF2, 0.50 (55%) in r²SCAN+rVV10, 0.35 (39%) in optB88-vdW and 0.16 (18%) in RPBE. On average rev-vdW-DF2 put the 7 from the gas 0.56 eV (77%) too low, the 5 splittings on the surface 0.29 eV (31%) too low and the 3 recombinations 0.28 eV (22%) too high. In rev-vdW-DF2, 29 differences between them of over 0.2 eV (0.87 on average) were 58% off, and 86% had the right sign. So rev-vdW-DF2 missed our pass mark (0.2 eV and 25%, with differences under 50% off and 85% right in sign). RPBE met it. Trends between faces are barely tested. No measured case had a halogen, a precursor or a large ligand, or was on Mo or a silicide.", "That check is of clean faces. Among spectators only two values were checked, water's binding among O on Ru and CO's barrier to burning among O on Rh (with 0.44 of a layer, against the measured 0.5), and the mean absolute error was 0.18 eV (20% of the mean size) in rev-vdW-DF2, 0.33 (37%) in r²SCAN+rVV10, 0.18 (21%) in optB88-vdW and 0.27 (30%) in RPBE. These are too few for a pass.", "A lower arrangement may exist. A fragment that is no step's reactant has seldom had such a start.", "Of 161 random states and tops on covered faces, a search twice as long from another seed found one lower by over 0.1 eV for 29 (18%), by 1.12 eV at most, and only a higher one for 25. It found one for 1 of the 2 that had none.", "In 14 random cases with no spin in the narrower cells, VASP's r²SCAN+rVV10 gave the saddles' heights over their two ends within 0.008 eV of this program's on average (1.0% of their mean size), and 0.04 eV at worst."], "outcome": "On the lowest proposed path DFT couldn't converge this step's saddle, so the barrier is only an estimate, which may be too high or too low. The top is no stationary point: DFT relaxed it with its reacting coordinates held where PET-MAD's path was highest, and with springs on any other bond within the adsorbate that was about to part. ", "top_above_the_reactants_eV": {"clean": {"rev-vdW-DF2": 0.28, "r²SCAN+rVV10": 0.39, "optB88-vdW": 0.24, "RPBE": 0.27}}, "top_above_the_free_molecule_eV": {"clean": {"rev-vdW-DF2": -1.45, "r²SCAN+rVV10": -1.49, "optB88-vdW": -1.47, "RPBE": -0.64}}, "top_above_the_products_eV": {"clean": {"rev-vdW-DF2": 2.93, "r²SCAN+rVV10": 3.17, "optB88-vdW": 2.94, "RPBE": 2.84}}, "reaction_energy_eV": {"covered": {"rev-vdW-DF2": -2.48, "r²SCAN+rVV10": -2.55, "optB88-vdW": -2.5, "RPBE": -2.37, "range": "0.18 eV, 7% of their mean size (0.07 eV without RPBE)", "signs": "agree"}, "clean": {"rev-vdW-DF2": -2.65, "r²SCAN+rVV10": -2.78, "optB88-vdW": -2.7, "RPBE": -2.57}}, "in_rev-vdW-DF2": {"apart": {"N2H4*": "N to 1 Mo (×2)", "NH2*": "N to 2 Mo"}, "at_the_top": {"bonds_to_the_slab_Å": {"N1–Mo(s)": [2.11], "N4–Mo(s)": [2.08]}, "own_bonds_Å": {"N1–H2": 1.03, "N1–H3": 1.03, "N4–H5": 1.03, "N4–H6": 1.03}, "bader_charge_e": -0.36, "bader_charges_e": {"N1": -0.91, "H2": 0.37, "H3": 0.36, "N4": -0.91, "H5": 0.36, "H6": 0.36}, "work_function_eV": {"the_layer_alone": 4.12, "with_it": 3.93}, "wavenumbers_cm-1": "489i 132 153 199 383 437 512 553 702 743 784 825 1428 1456 3277 3300 3381 3415", "to_the_nearest_spectators_Å": ["H5–I(l) 2.79", "H6–I(l) 2.81", "H6–I(l) 2.92"], "structure_Å": "N1 0.00 0.00 1.96; H2 0.90 0.25 2.38; H3 -0.58 -0.48 2.66; N4 -0.76 1.79 1.96; H5 -0.07 2.34 2.48; H6 -1.58 1.62 2.56; Mo(s) 0.04 -0.71 -0.02; Mo(s) -0.91 1.84 -0.12; I(l) -0.12 5.12 2.25; I(l) -3.69 -0.21 2.26; I(l) -3.76 3.53 2.25"}}, "doubts": ["The barrier to getting through the layer from the gas has no estimate here, and may be what limits this step."], "run_times": ["a search for a fragment's layers with the learned potential PET-MAD (74 atoms): 528 s on 16 vCPUs (AMD EPYC).", "anneals by molecular dynamics, and relaxations with a learned potential, and not DFT (71 atoms): 73 s on one shared H100.", "relaxations with a learned potential, and not DFT (71 atoms): 1 s on one shared H100.", "rev-vdW-DF2 relaxation of a slab in our DFT code, 5 runs (71 atoms): 49 to 97 s each on 16 vCPUs (AMD EPYC).", "rev-vdW-DF2 single point on a slab in our DFT code, with a search for lower electronic states, 3 runs (71 to 77 atoms): 50 to 444 s each on 16 vCPUs (AMD EPYC, Intel Xeon).", "a search for a fragment's poses with the learned potential PET-MAD (70 atoms): 176 s on 16 vCPUs (AMD EPYC).", "a search for a step's saddles with the learned potential PET-MAD, 2 runs (70 to 77 atoms): 758 to 974 s each on 16 vCPUs (AMD EPYC).", "a search for a fragment's poses among spectators with the learned potential PET-MAD (77 atoms): 348 s on 16 vCPUs (Intel Xeon).", "rev-vdW-DF2 search for a saddle and its ends in our DFT code, with the learned potential PET-MAD choosing the steps (77 atoms): 4,125 s on 16 vCPUs (AMD EPYC).", "r²SCAN+rVV10 single point on a slab in our DFT code, with a search for lower electronic states, 2 runs (71 to 77 atoms): 153 to 329 s each on 16 vCPUs (AMD EPYC, Intel Xeon).", "optB88-vdW single point on a slab in our DFT code, with a search for lower electronic states, 2 runs (71 to 77 atoms): 46 to 76 s each on 16 vCPUs (AMD EPYC, Intel Xeon).", "RPBE single point on a slab in our DFT code, with a search for lower electronic states, 2 runs (71 to 77 atoms): 42 to 131 s each on 16 vCPUs (AMD EPYC, Intel Xeon).", "rev-vdW-DF2 force constants of an adsorbate by finite differences in our DFT code (77 atoms): 737 s on 16 vCPUs (Intel Xeon)."]}